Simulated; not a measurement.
{"formula": "Te2S3Cl", "space_group": "P-1", "property": "band gap", "method": {"name": "HSE06, without phonons or spin–orbit coupling, but for the values that name the coupling", "program": "dft", "known_error": "In our tests on 150 semiconductors to which it gave 1 to 4 eV, HSE06 missed the measured gap by 0.3 eV on average, and was up to about 1 eV too narrow in ionic ones."}, "notes": ["HSE06's band edges were sought on its k-mesh, at points where the ground state's bands lie at or near their edges, and where its own levels pointed to a narrower gap. So a place that symmetry doesn't fix is usually taken from those bands, and is only rough.", "The change that spin–orbit coupling makes to the gap is from HSE06 made self-consistent with it.", "Coordinates of k are in the reciprocal axes of the conventional cell."], "values": {"band_gap_eV": 1.69, "gap_type": "indirect", "valence_top_at": "near k = (−0.01, 0.05, 0.43)", "conduction_bottom_at": "near k = (0.3, −0.21, 0.24)", "least_direct_gap_eV": 1.84, "least_direct_gap_at": "near k = (0.09, −0.16, 0.48)", "band_gap_with_spin_orbit_eV": 1.67, "least_direct_gap_with_spin_orbit_eV": 1.81}, "structure": {"cell": {"a": 6.224, "b": 6.98, "c": 8.363, "alpha": 95.57, "beta": 109.83, "gamma": 103.47}, "sites": [["Te", "2i", 0.0606, 0.0841, 0.2219], ["Te", "2i", 0.2865, 0.6575, 0.2242], ["S", "2i", 0.0743, 0.6062, 0.8192], ["S", "2i", 0.2779, 0.1353, 0.0229], ["S", "2i", 0.434, 0.6183, 0.5299], ["Cl", "2i", 0.2823, -0.0038, 0.6365]], "relaxed_in": "r²SCAN+rVV10", "starting_structure": "a calculated one from the Alexandria database"}, "ground_state": {"method": "r²SCAN+rVV10", "program": "dft", "energy_above_hull_meV_per_atom": 32, "band_gap_eV": 1.2, "band_gap_with_spin_orbit_eV": 1.18, "magnetic_order": "none"}, "run_times": {"this_property": ["HSE06 single point with band energies (12 atoms, 60 k-points, bands at 10 k-points): 32 s on 32 vCPUs (Intel Xeon).", "HSE06 single point with band energies (12 atoms, 12 k-points, bands at 4 k-points): 14 s on 16 vCPUs (Intel Xeon).", "HSE06+SOC single point with band energies (12 atoms, 12 k-points, bands at 4 k-points): 85 s on 16 vCPUs (Intel Xeon).", "Together these used 43 vCPU-minutes."]}}